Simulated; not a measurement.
{"formula": "Ba2TaNbO6", "space_group": "Fm-3m", "property": "electric field gradients and quadrupole couplings", "method": {"name": "r²SCAN", "program": "dft", "known_error": "In our tests on 74 crystals, none a known magnet or with a U, 83 quadrupole couplings lay typically 10% from the measured ones, but small ones can be far off, and in four salts with nearly degenerate d orbitals Fe's Mössbauer splittings were mostly 1.6 to 3 times too large."}, "notes": ["The gradients are for atoms at rest. Vzz is the tensor's principal value of largest size. A coupling is the size of eQVzz/h, for the isotope's tabulated quadrupole moment Q (Stone, IAEA, INDC(NDS)-0833, 2021).", "Spin–orbit coupling is left out, which can move the gradients at and beside Ta. In our tests it moved some heavy elements' by next to nothing, and Bi's in Bi₂Se₃ by over half.", "The remaining notes are on the crystal's structure and ground state.", "Without a U, r²SCAN can turn an insulating oxide or halide with moments into a metal.", "r²SCAN can give a metal moments that are too large, or that the real one lacks, and can choose the wrong order."], "caution": "Some of these results are doubtful; see the notes after them.", "values": {"sites": {"Ba": {"Vzz_1e21_V_per_m2": 0.07, "asymmetry": 0.0, "isotope": "137Ba", "quadrupole_coupling_size_MHz": 0.422, "highest_NQR_line_MHz": 0.211}, "Ta": {"Vzz_1e21_V_per_m2": null}, "Nb": {"Vzz_1e21_V_per_m2": -0.17, "asymmetry": 0.0, "isotope": "93Nb", "quadrupole_coupling_size_MHz": 1.31, "highest_NQR_line_MHz": 0.219}, "O": {"Vzz_1e21_V_per_m2": 1.2, "asymmetry": 0.0, "Vzz_axis": "along ⟨100⟩ (along its bonds to Nb and Ta)", "isotope": "17O", "quadrupole_coupling_size_MHz": 0.744, "highest_NQR_line_MHz": 0.223}}}, "structure": {"cell": {"a": 8.198}, "sites": [["Ba", "8c", 0.25, 0.25, 0.25], ["Ta", "4a", 0, 0, 0], ["Nb", "4b", 0.5, 0.5, 0.5], ["O", "24e", 0.2474, 0, 0]], "relaxed_in": "r²SCAN", "starting_structure": "a calculated one from the Alexandria database"}, "ground_state": {"method": "r²SCAN", "program": "dft", "energy_above_hull_meV_per_atom": 18, "magnetic_order": "antiferromagnetic", "kind_of_order_is_decided_in_this_method": false}, "notes_on_the_results": {"notes": ["In 10²¹ V/m², Vzz comes out as −0.12 (asymmetry 0.00) at Ta. That isn't given as a value, since it changes much with the k-points.", "Among the atoms of O, Vzz lies along 3 different directions.", "By Löwdin's projections, O's p orbital along the axis of Vzz holds 1.63 electrons, and the two across it 1.66 each on average. These counts move charge from anions to cations, so they compare only between sites with like neighbours, and to about 0.03 electron. In our tests an imbalance of under 0.2 electron followed the gradient poorly.", "At Ba and Nb, a coarser mesh of k-points may change the gradient by up to a quarter, or by 0.04 × 10²¹ V/m² where it is small.", "The gradients are those of the magnetic state, whose order, uneven filling of the orbitals or slight distortion can give a site a gradient or an asymmetry that the structure's symmetry forbids. Where it makes a site's atoms differ, the largest is given. Vzz runs from +1.12 to +1.20 at O. An NQR line leaves out the hyperfine field of that order, which would split it.", "The remaining notes are on the crystal's structure and ground state.", "The magnetic order is undecided, since the lowest states are too close to rank with confidence."]}, "run_times": {"this_property": ["r²SCAN single point with electric field gradients, 2 runs (20 atoms, spin-polarised): 36 s (360 k-points) and 55 s (720 k-points) on 16 vCPUs (AMD EPYC).", "r²SCAN single point (20 atoms, 432 k-points, spin-polarised): 61 s on 16 vCPUs (AMD EPYC).", "Together these used 41 vCPU-minutes."]}}